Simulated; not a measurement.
{"formula": "Sr8Pd5Au", "space_group": "I-4", "property": "Mössbauer parameters", "of": {"nucleus": "197Au"}, "method": {"name": "r²SCAN", "program": "dft", "known_error": "Those of linear gold(I) were 11 to 38% too small, and those of square-planar gold(III) up to 1.9 mm/s off, most of all where the measured one is near zero."}, "notes": ["Spin–orbit coupling is left out, which can move the gradients at and beside Au. In our tests it moved some heavy elements' by next to nothing, and Bi's in Bi₂Se₃ by over half.", "The line was fitted to shifts from −1.47 to +2.45 mm/s, so one outside that range may be further off."], "structure": {"cell": {"a": 9.436, "c": 9.374}, "sites": [["Sr", "8g", 0.0638, 0.3128, 0.9375], ["Sr", "8g", 0.067, 0.1806, 0.3121], ["Pd", "2a", 0, 0, 0], ["Pd", "8g", 0.1279, 0.2488, 0.6247], ["Au", "2c", 0, 0.5, 0.25]], "relaxed_in": "r²SCAN", "starting_structure": "a calculated one from the Alexandria database"}, "values": {"sites": {"Au": {"isomer_shift_mm_per_s": null, "quadrupole_splitting_mm_per_s": -1.0, "Vzz_1e21_V_per_m2": -9.46, "asymmetry": 0, "Vzz_axis": "along c"}}}, "ground_state": {"method": "r²SCAN", "program": "dft", "energy_above_hull_meV_per_atom": 52, "magnetic_order": "none"}, "notes_on_the_results": {"notes": ["The parameters are for atoms at rest. Velocities are for the γ ray of 77.3 keV. The splitting has the sign of eQVzz, for the ground level's tabulated quadrupole moment Q of +547 mb (Stone, IAEA, INDC(NDS)-0833, 2021).", "At Au the isomer shift comes out as +7.98 mm/s.", "By Löwdin's projections in the DFT code, Au's d orbitals hold 9.71 electrons, and dxy + dx²−y² − (dxz + dyz)/2 − dz² is −0.01, with z along the axis of Vzz. These counts move charge from anions to cations, so they compare only between sites with like neighbours, and to about 0.03 electron. A positive imbalance makes Vzz more positive, but uneven p orbitals, which aren't counted, often outweigh it.", "The isomer shift is against a source in Pt, from the density at the nucleus by a straight line that is fitted to the measured shifts of 12 sites. It misses those by nearly a fifth of their range, so the shift isn't given as a value."]}, "run_times": {"this_property": ["r²SCAN single point with electric field gradients (14 atoms, 500 k-points): 3.2 min on 4 vCPUs (Intel Xeon).", "r²SCAN single point with electric field gradients on a coarser k-mesh as a check (14 atoms, 6×6×6 k-mesh): 33 s on 4 vCPUs (Intel Xeon).", "r²SCAN single point (14 atoms, 6×6×6 k-mesh): 26 s on 16 vCPUs (AMD EPYC).", "Together these used 22 vCPU-minutes."]}}